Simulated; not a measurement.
{"formula": "LaCoTeO6", "space_group": "P312", "property": "spin–orbit splittings at the band edges", "method": {"name": "r²SCAN with spin–orbit coupling", "program": "dft", "known_error": "In our tests on 11 semiconductors with no atom heavier than tellurium, r²SCAN's split-off energies were typically 5% under the measured ones (in Carrier and Wei, arXiv:cond-mat/0403409), while its gaps are usually too narrow, and its spin splittings have had only one test against measurement (Sakano et al., arXiv:1205.3005)."}, "notes": ["The bands, and so the gap, were made self-consistent with spin–orbit coupling, with no atom moved.", "Coordinates of k are in the reciprocal axes of the conventional cell.", "The remaining notes are on the crystal's structure and ground state.", "In a compound of low-spin Fe, Co or Ni without moments, the gap in r²SCAN+U can be too wide as well as too narrow."], "caution": "Some of these results are doubtful; see the notes after them.", "structure": {"cell": {"a": 5.055, "c": 5.265}, "sites": [["La", "1a", 0, 0, 0], ["Co", "1d", "1/3", "2/3", 0.5], ["Te", "1f", "2/3", "1/3", 0.5], ["O", "6l", 0.0017, 0.3734, 0.7042]], "relaxed_in": "r²SCAN+U (U = 2.3 eV on Co)", "starting_structure": "a calculated one from the Alexandria database"}, "values": {"r²SCAN_gap_without_the_coupling_eV": 2.27, "r²SCAN_gap_with_the_coupling_eV": 2.26, "valence_top_at": "near k = (0.46, 0.07, 0.01)", "conduction_bottom_at": "near k = (0.67, −0.33, 0.08)", "valence_spin_splitting_meV": 11, "valence_spin_splitting_coefficient_α_eV_Å": 0.06, "conduction_spin_splitting_meV": 9}, "ground_state": {"method": "r²SCAN+U", "program": "dft", "energy_above_hull_meV_per_atom": 0, "magnetic_order": "none"}, "notes_on_the_results": {"notes": ["r²SCAN's gap with the coupling, 2.26 eV, is well under HSE06's with spin–orbit coupling, 4.48, which can make the spin splittings many times too large.", "Without the coupling, neither edge is a threefold level that lies clear of the other bands, so no split-off energy is given.", "Spins at the valence edge: the band's two branches lie 11 meV apart. The edge lies 0.092 Å⁻¹ from M, where time reversal makes them meet, and 1.6 meV higher than the band there. Near M they part by 2αk, with a linear coefficient α of 0.06 eV Å roughly along [0 3 −1] and next to nothing across it. The spins keep mostly to one axis, roughly along [0 1 −2]. Their component along it makes up 97% of their squared length, with each direction of k weighted by its splitting squared. The points that are equivalent to it, or nearly, have other axes, and over them all the share is 82%. Rashba's pattern makes up 21% of the spins' squared length, with the same weights.", "Spins at the conduction edge: the band's two branches lie 8.6 meV apart. The edge is a valley away from the k-points at which time reversal makes them meet, so it has no linear coefficient. Of such points the band comes nearest to the edge at L, 109 meV higher, near which its branches part by 2αk, with α of 0.05 eV Å along [0 3 −2] and next to nothing across it."]}, "run_times": {"this_property": ["r²SCAN single point, 2 runs (9 atoms): 7 s (96 k-points) and 14 s (448 k-points) on 4 vCPUs (AMD EPYC).", "r²SCAN single point with band energies, 3 runs (9 atoms, 96 k-points): from 10 s (bands at 37 k-points) to 19 s (bands at 66 k-points) on 4 vCPUs (AMD EPYC), summing to 40 s.", "r²SCAN+SOC single point with band energies (9 atoms, 96 k-points, with a search for the band edges over many further k-points): 18 s on 16 vCPUs (AMD EPYC).", "Together these used 8.9 vCPU-minutes."]}}